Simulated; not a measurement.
{"formula": "Gd2Ni2Al", "space_group": "Immm", "property": "altermagnetism and spin splitting", "method": {"name": "r²SCAN", "program": "dft", "known_error": "Its classing of a given order agreed with a second analysis for all 137 antiferromagnets in our tests, so it is as sure as the calculated order and structure."}, "notes": ["These values belong to the calculated collinear order, which may well not be the real one, and another order would have others.", "The remaining notes are on the crystal's structure and ground state.", "r²SCAN can choose the wrong magnetic order in a metal."], "caution": "The crystal's structure or ground state is in some doubt; see the notes after the results.", "structure": {"cell": {"a": 4.172, "b": 5.379, "c": 8.435}, "sites": [["Gd", "4i", 0, 0, 0.2986], ["Ni", "4g", 0, 0.2624, 0], ["Al", "2b", 0, 0.5, 0.5]], "relaxed_in": "r²SCAN", "starting_structure": "a calculated one from the Materials Project"}, "values": {"is_altermagnet": false, "largest_spin_moment_within_a_sphere_μB": 7.14}, "ground_state": {"method": "r²SCAN", "program": "dft", "energy_above_hull_meV_per_atom": 0, "magnetic_order": "antiferromagnetic", "kind_of_order_is_decided_in_this_method": false}, "notes_on_the_results": {"notes": ["In the calculated order, spins are opposed in all of the Gd–Gd pairs at 3.40 Å and in half at 3.50 Å. The real crystal's pattern can be another.", "It isn't an altermagnet, since a translation takes one spin's atoms to the other's, which makes the two spins' bands the same at every k-point. None of the orders that were searched is one.", "The remaining notes are on the crystal's structure and ground state.", "The magnetic order is undecided, since the lowest states are too close to rank with confidence."]}}